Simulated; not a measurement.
{"material": "amorphous Hf₆₈Nb₂₁Bi₁₁ oxide", "family": "optical oxide films and glasses", "design": {"base": "Hf", "second": "Nb", "second_percent": 21, "third": "Bi", "third_percent": 11, "fourth": null, "fourth_percent": 0}, "nominal_atomic_percent": {"Bi": 3.61, "Hf": 22.3, "Nb": 6.89, "O": 67.21}, "method": "The learned potential PET-MAD-S 1.6 cooled 6 melts of about 99 atoms (starting temperature 4100 to 4500 K) at 89 to 98 K/ps, with its pressure corrected to DFT's, to 45% of their starting temperature, and then to 300 K in a few ps. r²SCAN+rVV10 then relaxed each glass's atoms and volume at 0 K. Springs kept the hot anions from pairing. So fast a quench leaves more disorder than a real glass has, and the composition may really crystallise or unmix. VASP then calculated the cells in r²SCAN+rVV10 at one k-point, without spin. A cell counts as relaxed if no force is over 0.15 eV/Å. A learned potential proposes how the ions follow a strain or a field, and directions in which it slides are pinned. That can leave one cell's modulus a fifth too high. The moduli are Voigt's averages, an upper bound. Neighbours are counted within 1.32 times the cation's usual distance to its three nearest anions, and their means are over the cations. The mean bond length averages each kind of bond's median. The formation energy is from the elements' crystals and molecules, whose runs had their own cutoff and k-meshes, with no correction. The electrons' responses are plain r²SCAN's. The spectrum is of independent electrons on a finer mesh, with the empty bands raised by HSE06's shift. Tauc's line is fitted where α is 30,000 to 200,000 per cm, and no gap is given where it ends well below the cells' lowest transitions. The index is at 633 nm, from ε∞ in a finite field, with that spectrum's dispersion.", "check_against_measurements": {"summary": "Against measurements on dense films and bulk glasses of oxides and oxynitrides, this method's mean error, and its root-mean-square error in a change, were: density 1% low and 5% (45 cases); Young's modulus 18% low and 21% (29 cases); index 1% high and 3% (34 cases); dielectric constant κ 3% low and 37% (76 cases); Tauc gap 13% low and 23% (31 cases, and 1 with no value). Over amorphous materials of all sorts, they were 1% high and 2% for 50 bond lengths, and 1% high and 13% for 53 coordination numbers. No formation energy or thermal conductivity was compared.", "properties": {"density": {"bar": "met", "least_change_taken_as_resolved": "12%"}, "Young's modulus": {"bar": "missed, with an error in a change of 21% (23% among films), against a bar of 11% and 64% for predicting no change", "least_change_taken_as_resolved": "26%"}, "refractive index": {"bar": "missed, with an error in a change of 4.1% among films, against a bar of 3.5% and 19% for predicting no change", "least_change_taken_as_resolved": "7%"}, "dielectric constant κ": {"bar": "missed, with an error in a change of 37% (45% among films), against a bar of 15% and 90% for predicting no change", "least_change_taken_as_resolved": "57%"}, "Tauc gap": {"bar": "missed, with an error in a change of 23%, against a bar of 9% and 39% for predicting no change", "least_change_taken_as_resolved": "26%"}, "mean bond length": {"bar": "missed, with an error in a change of 2.7% among films, against a bar of 2% and 22% for predicting no change", "least_change_taken_as_resolved": "4%"}, "mean coordination number": {"bar": "missed, with an error in a change of 13% (15% among films), against a bar of 10% and 69% for predicting no change", "least_change_taken_as_resolved": "17%"}}}, "density_g_per_cm3": {"mean": 8.071, "standard_error": 0.123, "cells": 6}, "youngs_modulus_gpa": {"mean": 117.627, "standard_error": 7.609, "cells": 6}, "refractive_index": {"mean": 2.137, "standard_error": 0.023, "cells": 4}, "static_dielectric_constant": {"mean": 19.533, "standard_error": 1.058, "cells": 4}, "tauc_gap_ev": {"mean": 4.339, "standard_error": 0.078, "cells": 4}, "mean_coordination": {"mean": 6.113, "standard_error": 0.071, "cells": 6}, "mean_bond_length_angstrom": {"mean": 2.099, "standard_error": 0.002, "cells": 6}, "formation_energy_ev_per_atom": {"mean": -3.31, "standard_error": 0.021, "cells": 6}, "reuss_lower_bound_on_youngs_modulus_gpa": 104.46, "neighbours": {"Bi": {"O": {"number": 5.524, "median_distance_angstrom": 2.334}}, "Hf": {"O": {"number": 6.402, "median_distance_angstrom": 2.106}}, "Nb": {"O": {"number": 5.488, "median_distance_angstrom": 1.953}}, "O": {"Bi": {"number": 0.291, "median_distance_angstrom": 2.334}, "Hf": {"number": 2.123, "median_distance_angstrom": 2.106}, "Nb": {"number": 0.565, "median_distance_angstrom": 1.953}}}, "spectrum": {"note": "Near and below the gap it includes the defect states that so fast a quench leaves.", "photon_energy_ev": [3.3, 3.8, 4.3, 4.8, 5.3, 5.8, 6.3, 6.8, 7.3], "epsilon_2": [0.0, 0.0, 0.042, 0.278, 1.014, 2.313, 3.338, 4.162, 4.983]}, "notes_on_the_results": {"remarks": ["HSE06's highest filled and lowest empty levels at Γ, which may be a defect's, lie 4.31, 4.04, 4.22, 4.56 eV apart in the cells. It puts the six levels on each side of the gap 1.05 eV further apart, on average, than r²SCAN does.", "Tauc's line is fitted to the cells' mean r²SCAN spectrum of independent electrons, raised by that much, where α is 30,000 to 200,000 cm⁻¹. α first reaches 10,000 cm⁻¹ at 4.45 eV and 100,000 cm⁻¹ at 5.30 eV.", "The cells' own indices are 2.179, 2.147, 2.147, 2.071, and those cells' mean density is 8.017 g/cm³."]}, "run_times": ["melt and quench on the learned potential PET-MAD-S 1.6 (with VASP's single points, to correct its pressure), 6 runs (97 to 103 atoms): 9,303 to 10,009 s each on 4 vCPUs (AMD EPYC).", "r²SCAN+rVV10 relaxation in VASP, 6 runs (97 to 103 atoms): 473 to 1,132 s each on 16 vCPUs (AMD EPYC, Intel Xeon).", "r²SCAN response to a field in VASP, 4 runs (97 to 103 atoms): 2,060 to 2,469 s each on 16 vCPUs (AMD EPYC, Intel Xeon).", "r²SCAN response to a field in VASP (again, by damped steps, as the Born charges had missed their sum rule), 3 runs (97 to 103 atoms): 3,514 to 6,126 s each on 16 vCPUs (AMD EPYC).", "r²SCAN+rVV10 force constants in VASP, 4 runs (97 to 103 atoms): 522 to 1,095 s each on 16 vCPUs (AMD EPYC, Intel Xeon).", "r²SCAN+rVV10 elastic constants in VASP, 6 runs (97 to 103 atoms): 958 to 2,336 s each on 16 vCPUs (AMD EPYC, Intel Xeon).", "HSE06 levels in VASP, 4 runs (97 to 103 atoms): 297 to 421 s each on 16 vCPUs (AMD EPYC).", "r²SCAN optical spectrum in VASP, 4 runs (97 to 103 atoms): 865 to 1,770 s each on 16 vCPUs (AMD EPYC, Intel Xeon)."]}